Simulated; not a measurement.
{"formula": "YbCuGe", "space_group": "P6_3/mmc", "property": "magnetic ground state among collinear orders", "method": {"name": "r²SCAN", "program": "dft", "known_error": "On compounds of Ce, Yb and the actinides in our tests, it told rightly whether a magnet has a net moment or is an antiferromagnet in 29 of 41, and gave moments to 30 of 43 that have no magnetic order."}, "notes": ["The moments are spins alone, and a site's is that within a sphere whose radius is about 0.4 of its atom's shortest bond.", "The values with spin–orbit coupling rest on a further run, with no atom moved and the spins started along c. All the others leave it out.", "r²SCAN binds trivalent Yb too weakly, by about 0.6 eV for each Yb atom beyond its usual error, and divalent YbCl₂ by 0.4, in our tests against measurement. It also puts Yb's filled 4f levels too high, which narrows the gap of a compound of divalent Yb or closes it."], "caution": "Some of these results are doubtful; see the notes after them.", "structure": {"cell": {"a": 4.167, "c": 7.629}, "sites": [["Yb", "2a", 0, 0, 0], ["Cu", "2c", "1/3", "2/3", 0.25], ["Ge", "2d", "1/3", "2/3", 0.75]], "relaxed_in": "r²SCAN", "starting_structure": "a calculated one from the Materials Project"}, "values": {"magnetic_order": "antiferromagnetic", "kind_of_order_is_decided_in_this_method": false, "net_moment_μB_per_formula_unit": 0.0, "site_moments_μB": {"Yb": [0.37, -0.37]}, "with_spin_orbit": {"sizes_of_spin_moments_μB": {"Yb": 0.23}}, "without_it_on_the_same_k_points": {"sizes_of_spin_moments_μB": {"Yb": 0.37}}, "list_of_orders": [{"order": "the ground state's order (spins opposed in all of the Yb–Yb pairs at 3.89 Å and 2/3 at 4.14 Å)", "energy_meV_per_magnetic_atom": -5.5}, {"order": "spins opposed in half of the Yb–Yb pairs at 3.89 Å and 2/3 at 4.14 Å", "energy_meV_per_magnetic_atom": -5.1}, {"order": "spins opposed in all of the Yb–Yb pairs at 3.89 Å and none at 4.14 Å", "energy_meV_per_magnetic_atom": -5.0}, {"order": "spins opposed in half of the Yb–Yb pairs at 3.89 Å and none at 4.14 Å", "energy_meV_per_magnetic_atom": -5.0}, {"order": "parallel spins", "energy_meV_per_magnetic_atom": 0}]}, "ground_state": {"method": "r²SCAN", "program": "dft", "energy_above_hull_meV_per_atom": 16}, "notes_on_the_results": {"notes": ["By their coarse meshes of k-points, the list's energies can be several meV off.", "The crystal lies 16 meV per atom above another structure of this formula, one from Alexandria in space group Pnma.", "The magnetic order is undecided, since the lowest states are too close to rank with confidence. One of them has a net moment of 0.5 μB per formula unit, and the values are for another. Spins are opposed in all of the Yb–Yb pairs at 3.81 Å and in 2/3 at 4.17 Å. The spins form alternating (102) layers, 2.6 Å apart. DFT often gives a metal weak moments that the real one lacks, so this one's may not be real.", "This is the lowest state found from 12 collinear starts. The list's distances and energies, per Yb, are from rougher runs with fewer k-points, on the structure to which parallel spins first relaxed. With the two compared states relaxed and with the full k-points, this state lies 3.5 meV per Yb below parallel spins. The list leaves out further states, from −2.6 up.", "Spin–orbit coupling takes the ground state's density of states at the Fermi level from 1.58 to 2.43 per eV per atom. So large a change may come from a sharp peak, and is then unreliable."]}}